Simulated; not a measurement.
{"formula": "Ga3Al4", "space_group": "Immm", "property": "optical response and colour of a metal", "method": {"name": "r²SCAN", "program": "dft", "known_error": "In our tests on 21 metals, its reflectance near 633 nm missed the measured one by 4 percentage points in the median, but by 19 to 28 in copper, TiN and AuAl₂, and in an earlier test by 38 in VN."}, "notes": ["The spectrum is that of independent particles, without local fields or spin–orbit coupling. The free electrons' damping isn't calculated, but taken as 0.1 eV. The transitions between bands are smeared by 0.1 eV, and their lifetimes, which would smooth peaks and dips, are left out.", "A reflectance is a flat surface's at normal incidence, and the colour is that of its mirror reflection in daylight. They and ε are means over polarisations. The film is free-standing and has that mean ε, and the sunlight is AM1.5G. The sphere is far smaller than the wavelength, and a value for a range is a mean over photon energy.", "The lowest plasmon is taken as the first energy at which ε₁ rises through zero with an ε₂ under 2, or under 5 if that zero is sharp. The strongest peak of energy loss can lie far higher. Over 8 eV ε₁ often grazes zero, so the plasmon can be many eV wide, and another zero could have counted. Its energy hasn't been tested against measurement."], "values": {"unscreened_plasma_energy_of_free_electrons_eV": 12.0, "least_unscreened_plasma_energy_over_polarisations_eV": 11.83, "polarisation_of_plasmon_and_onset": "none, as they are those of the mean ε", "lowest_plasmon_eV": 14.83, "interband_onset_eV": null, "reflectance_percent": {"450 nm": 93, "550 nm": 93, "633 nm": 92, "650 nm": 92}, "permittivity_at_633_nm": {"ε1": -64, "ε2": 23}, "interband_ε2": {"0.5 eV": 125, "0.75 eV": 67, "1 eV": 52, "1.25 eV": 51, "1.5 eV": 37, "2 eV": 20, "3 eV": 4.9, "5 eV": 0.97}, "plasmonic_quality_−ε1/ε2_at_633_nm": 2.8, "colour_CIELAB": {"L*": 97, "a*": 0, "b*": 0, "C*": 0}, "sunlight_absorbed_by_an_opaque_piece_percent": 7, "daylight_through_a_10_nm_film_percent": 7, "width_of_hyperbolic_range_eV": 0.0, "absorption_of_a_small_sphere_in_water_um2_per_um3": {"400 to 700 nm": 1.8, "700 to 1350 nm": 0.69}, "mean_interband_ε2_from_800_to_2500_nm": 60}, "structure": {"cell": {"a": 2.882, "b": 3.952, "c": 20.187}, "sites": [["Ga", "2a", 0, 0, 0], ["Ga", "4i", 0, 0, 0.1437], ["Al", "4i", 0, 0, 0.2852], ["Al", "4i", 0, 0, 0.4282]], "relaxed_in": "r²SCAN", "starting_structure": "a calculated one from the Alexandria database"}, "ground_state": {"method": "r²SCAN", "program": "dft", "energy_above_hull_meV_per_atom": 83, "magnetic_order": "none"}, "notes_on_the_results": {"notes": ["The free electrons' plasma energy is 12.00 eV (11.8 along a, 12.2 along b and 12.0 along c). With the transitions between bands, the lowest plasmon lies at 14.83 eV, where the mean ε₁ rises through zero and ε₂, with the free electrons' part, is 0.04.", "The mean ε₂ of the transitions between bands is already over 1 at 0.3 eV, the lowest energy that is looked at, so no onset is given. A clear window, in which it stays under 1 just above the plasmon, is looked for only where the plasmon lies under 5 eV.", "At 633 nm, depending on the polarisation, it reflects 93% along a, 90% along b and 93% along c, a contrast of 3 points.", "Between 0.5 and 5 eV, a small sphere of it in water absorbs with its most prominent peak at 1.50 eV, where its cross-section for each volume is 1.4 μm² per μm³ and ε is −26 + 38i for the polarisation that absorbs most. By 5 eV that cross-section has risen further, to 16. The sphere's plasmon needs ε₁ near −3.5 and a small ε₂."]}, "run_times": {"this_property": ["r²SCAN single point with independent-particle optics (7 atoms, 640 k-points, 320-point k-mesh for the optics, 65 bands, k·p interpolation between the k-points): 4.0 min on 4 vCPUs (AMD EPYC)."]}}